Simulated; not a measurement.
{"formula": "K2O2", "space_group": "Immm", "property": "spin–orbit splittings at the band edges", "method": {"name": "r²SCAN with spin–orbit coupling", "program": "dft", "known_error": "In our tests on 11 semiconductors with no atom heavier than tellurium, r²SCAN's split-off energies were typically 5% under the measured ones (in Carrier and Wei, arXiv:cond-mat/0403409), while its gaps are usually too narrow, and its spin splittings have had only one test against measurement (Sakano et al., arXiv:1205.3005)."}, "notes": ["The bands, and so the gap, were made self-consistent with spin–orbit coupling, with no atom moved.", "The crystal has an inversion, which with time reversal keeps every level twofold, so no band's spins are split.", "Coordinates of k are in the reciprocal axes of the conventional cell.", "The remaining notes are on the crystal's structure and ground state.", "The gap in r²SCAN is typically 20 to 30% too narrow, by our tests."], "structure": {"cell": {"a": 4.004, "b": 5.641, "c": 6.709}, "sites": [["K", "4i", 0, 0, 0.2606], ["O", "4g", 0, 0.3664, 0]], "relaxed_in": "r²SCAN", "starting_structure": "a calculated one from the Alexandria database"}, "values": {"r²SCAN_gap_without_the_coupling_eV": 2.69, "r²SCAN_gap_with_the_coupling_eV": 2.69, "valence_top_at": "Γ", "conduction_bottom_at": "near k = (0, 0.36, 0)", "valence_spin_splitting_meV": 0, "valence_spin_splitting_coefficient_α_eV_Å": 0, "conduction_spin_splitting_meV": 0, "conduction_spin_splitting_coefficient_α_eV_Å": 0}, "ground_state": {"method": "r²SCAN", "program": "dft", "energy_above_hull_meV_per_atom": 0, "magnetic_order": "none"}, "notes_on_the_results": {"notes": ["Without the coupling, neither edge is a threefold level that lies clear of the other bands, so no split-off energy is given."]}, "run_times": {"this_property": ["r²SCAN+SOC single point with band energies (4 atoms, 144 k-points, with a search for the band edges over many further k-points): 14 s on 4 vCPUs (Intel Xeon)."]}}